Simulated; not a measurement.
{"formula": "BaSrZn2", "space_group": "R3m", "property": "magnetic ground state among collinear orders", "method": {"name": "r²SCAN+rVV10", "program": "dft", "known_error": "On metals with no moment on V to Ni or in an f shell in our tests, it told rightly whether a magnet has a net moment or is an antiferromagnet in 4 of 7, gave moments to 7 of 18 that have no magnetic order, and made weak magnets' moments several times too large. Its competing phases and elements may have used any of our builds. Put on one zero, their energies agreed within 0.13 meV per atom in nine of ten, but about one magnetic run in fifty ended in another state."}, "notes": ["The moments are spins alone, and a site's is that within a sphere whose radius is about 0.4 of its atom's shortest bond.", "A label such as Zn2 counts that element's sites, in the structure's order.", "The polarisation is averaged over about 0.1 eV."], "caution": "Some of these results are doubtful; see the notes after them.", "structure": {"cell": {"a": 4.552, "c": 24.293}, "sites": [["Ba", "3a", 0, 0, 0], ["Sr", "3a", 0, 0, 0.171], ["Zn", "3a", 0, 0, 0.4229], ["Zn", "3a", 0, 0, 0.7567]], "relaxed_in": "r²SCAN+rVV10", "starting_structure": "a calculated one from the Alexandria database"}, "values": {"magnetic_order": "ferromagnetic", "kind_of_order_is_decided_in_this_method": false, "net_moment_μB_per_formula_unit": 0.13, "magnetisation_T": 0.01, "site_moments_μB": {"Zn2": -0.04}, "spin_polarisation_at_fermi_level_percent": 40, "list_of_orders": [{"order": "parallel spins", "energy_meV_per_magnetic_atom": 0}, {"order": "no moments", "energy_meV_per_magnetic_atom": 19.3}]}, "ground_state": {"method": "r²SCAN+rVV10", "program": "dft", "energy_above_hull_meV_per_atom": 0}, "notes_on_the_results": {"notes": ["By their coarse meshes of k-points, the list's energies can be several meV off.", "The magnetic order is undecided, since no order with opposed spins was tried. The values are for parallel spins. DFT often gives a metal weak moments that the real one lacks, so this one's may not be real.", "This is the lowest state found from two collinear starts. The list's distances and energies, per Zn, are from rougher runs with fewer k-points, on the structure relaxed from parallel spins. With the two compared states relaxed and with the full k-points, the best other state lies 17.1 meV per Zn higher."]}}